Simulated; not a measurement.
{"subject": "Segregation of C to the coincidence interface of Ru(0001) with Ti(0001)", "series": ["Guests at the coincidence interface of Ru(0001) with Ti(0001), in which the guest changes", "C at the interfaces of Ru (hcp), in which the other material or the faces that meet changes"], "method": "Plane-wave PAW r²SCAN, at a cutoff of 450 eV, with no spin–orbit coupling, zero-point energy or entropy. The periodic cell has 148 sites and one guest for every 1.01 nm² of the interface, 10.8 Å from its images. Its size is fixed, and its second interface, whose atoms are held, is 12.8 Å away across the Ru. The learned potential PET-MAD proposed forms at the interface from 72 starts. r²SCAN relaxed 8 of those forms, mostly the likeliest to be lowest. The perfect crystal, in a cell of 96 sites, was searched likewise. The starts had the guest both on sites and in holes, and an atom that it replaces goes to the perfect crystal. A guest beside a vacancy wasn't tried, and a large one may lie lower there. Nor was it tried on the sites of the Ti or inside that, where it may lie lower. Relaxations ran to 0.015 eV/Å, looser than the program's default, on 4 k-points with a Gaussian smearing of 0.25 eV. Each energy is a single point on 25 k-points, at a smearing of 0.15 eV, with a search for lower electronic states, extrapolated to no smearing. In those the program solves a few k-points and interpolates to the rest, which isn't its default, and the search's trials take a coarser mesh. The other cells' meshes are about as dense. The other methods are such single points on r²SCAN's lowest structures, scaled to their own volume of Ru: PBEsol (390 eV, lengths × 0.9954) and RPBE (390 eV, lengths × 1.0116). Neighbours are an element's atoms up to 1.25 times as far as its nearest. A Bader charge is left out where the program warned that the basins are ill-defined. A segregation energy is a form's energy less that of the guest's lowest form in the perfect crystal, so a negative one means that the interface binds it. Whether the guest would dissolve or precipitate isn't tested.", "known_errors": "In our tests on 6 cases at interfaces, twice the area moved the lowest segregation energy by 0.04 eV on average (8% of the mean size, and at most 0.11 eV), and the change in the work of separation by 0.07 eV on average (8% of the mean size, and at most 0.18 eV). Harder searches on other potentials found a form over 0.05 eV lower, in the bulk or at the interface, in none of 20 random cases, and on the faces in 4 of 20. None of those tests had a compound wire or SiO2. ", "lab_check": "Too few measurements could be compared to pass or fail our segregation energies at interfaces. Against the only one, a loosely measured enthalpy at Al's interface with Al₂O₃, r²SCAN bound the guest too weakly, by 57% of the measured size.", "clean_interface": {"method": "r²SCAN", "surface_cells_of_wire_and_partner": [16, 13], "angle_between_their_shortest_lattice_vectors_deg": 13.9, "wire_strain_percent": 0, "partner_principal_strains_percent": [2.2, 2.2], "wire_thickness_A": 12.8, "partner_thickness_A": 9.0, "wire_atoms_in_a_full_layer": 16, "wire_atoms_added_at_the_interface": 0, "wires_outer_layers": [{"atoms": 16, "spacing_from_the_partners_first_layer_A": 2.14}], "pairs_across_the_interface": {"Ru-Ti": {"shortest_A": 2.32, "within_3.67_A": {"pairs_per_nm2": 53.3, "mean_A": 2.91}}}, "work_of_separation_J_m2": 5.01, "work_of_parting_one_layer_within_the_wire_J_m2": 4.37, "found_by": "learned potentials' searches over translations and the number of the wire's atoms, with the lowest forms relaxed in r²SCAN. The orientation and termination were chosen, and the interface was kept sharp."}, "in_the_perfect_crystal": [{"form": "interstitial", "r²SCAN": {"nearest_site_of_the_clean_cell_A": 1.89, "guest_to_neighbours_A": {"Ru": [2.0, 2.0, 2.0, 2.0, 2.0, 2.0]}, "guest_Voronoi_volume_A3": 8.0, "largest_move_of_the_host_A": 0.11, "guest_Bader_charge_e": -0.9}}, {"form": "off its site, with one Ru site left empty 1.6 Å away", "r²SCAN": {"site_without_the_guest": {"neighbours": "12 Ru at a mean 2.67 Å", "Voronoi_volume_A3": 13.5}, "guest_off_that_site_A": 1.59, "guest_to_neighbours_A": {"Ru": [1.97, 1.97, 1.97, 1.98, 2.2]}, "guest_Voronoi_volume_A3": 11.5, "largest_move_of_the_host_A": 0.08, "guest_Bader_charge_e": -0.76, "above_the_lowest_eV": 1.9}}], "at_the_interface": [{"form": "interstitial, on the plane", "such_places_per_nm2": 0.99, "r²SCAN": {"nearest_site_of_the_clean_cell_A": 1.98, "guest_to_neighbours_A": {"Ru": [2.04, 2.04, 2.04], "Ti": [2.17, 2.17, 2.17]}, "guest_Voronoi_volume_A3": 10.1, "largest_move_of_the_host_A": 0.11, "segregation_energy_eV": -2.14}}, {"form": "interstitial, on the plane", "such_places_per_nm2": 2.96, "r²SCAN": {"nearest_site_of_the_clean_cell_A": 1.83, "guest_to_neighbours_A": {"Ru": [1.98, 1.99, 2.03], "Ti": [2.06, 2.08, 2.14]}, "guest_Voronoi_volume_A3": 8.7, "largest_move_of_the_host_A": 0.19, "segregation_energy_eV": -2.04}}, {"form": "interstitial, 0.2 Å from the plane, towards the Ti", "such_places_per_nm2": 2.96, "r²SCAN": {"nearest_site_of_the_clean_cell_A": 1.72, "guest_to_neighbours_A": {"Ru": [2.01, 2.06, 2.06], "Ti": [2.03, 2.09, 2.1]}, "guest_Voronoi_volume_A3": 8.9, "largest_move_of_the_host_A": 0.31, "segregation_energy_eV": -1.92}}, {"form": "interstitial, on the plane", "such_places_per_nm2": 2.96, "r²SCAN": {"nearest_site_of_the_clean_cell_A": 1.58, "guest_to_neighbours_A": {"Ru": [2.01, 2.02, 2.1], "Ti": [2.09, 2.14, 2.32]}, "guest_Voronoi_volume_A3": 10.1, "largest_move_of_the_host_A": 0.55, "segregation_energy_eV": -1.77}}, {"form": "interstitial, on the plane", "such_places_per_nm2": 2.96, "r²SCAN": {"nearest_site_of_the_clean_cell_A": 1.46, "guest_to_neighbours_A": {"Ru": [1.95, 2.02, 2.04], "Ti": [2.01, 2.13, 2.18]}, "guest_Voronoi_volume_A3": 8.8, "largest_move_of_the_host_A": 0.55, "segregation_energy_eV": -1.69}}, {"form": "interstitial, 0.7 Å from the plane, towards the Ti", "such_places_per_nm2": 2.96, "r²SCAN": {"nearest_site_of_the_clean_cell_A": 1.38, "guest_to_neighbours_A": {"Ti": [2.09, 2.12, 2.3, 2.31, 2.35], "Ru": [2.22, 2.32, 2.48]}, "guest_Voronoi_volume_A3": 9.8, "largest_move_of_the_host_A": 0.73, "segregation_energy_eV": -1.67}}], "lowest_form": {"segregation_energy_eV": {"r²SCAN": -2.14, "PBEsol": -2.1, "RPBE": -1.88}, "agreement": "The methods agree on the sign. In r²SCAN, PBEsol and RPBE the interface binds the guest. They span 0.26 eV, or 12% of the largest."}, "cohesion": {"method": "The cell is parted between its two materials by 13 Å of vacuum, with a dipole correction, and relaxed. The change in the work of separation is the guest's energy on the faces less that in its lowest form at the interface (Rice and Wang's measure), so a positive one strengthens it and a negative one embrittles it. This is ideal brittle parting, with no plasticity, and it matters only as far as the guest gathers there. r²SCAN relaxed 3 of the potential's forms on the faces. The two materials stay joined at the cell's second interface.", "lab_check": "This sort missed its lab check, of the sign of a guest's effect on adhesion. With the guest in the lowest form that counted on either face, r²SCAN (in some cases r²SCAN+rVV10) had the right sign in 12 of 13 cases where it lowers a measured adhesion, and in 6 of 11 where it raises one (3 of 11 before we found values on oxides' faces unsound, and stopped counting them). With the guest kept on the wire's face those were 9 of 13 and 9 of 11. Most of the measurements are loose, and a bare face can be far more reactive than a real one.", "doubts": ["Some of these results are doubtful; see the notes after them."], "with_the_guest_on_the_face_of_the_wire": {"form": "added, 1.0 Å beyond the outermost plane of the face of Ru", "r²SCAN": {"guest_to_neighbours_A": {"Ru": [1.92, 1.92, 1.92]}, "largest_move_of_the_host_A": 0.12, "guest_Bader_charge_e": -0.68, "change_in_work_function_eV": 0.12, "segregation_energy_eV": -1.79}, "change_in_work_of_separation_eV_per_guest": {"r²SCAN": 0.35, "PBEsol": 0.47, "RPBE": 0.28}, "at_this_coverage": {"r²SCAN": {"J_m2": 0.06, "percent_of_the_clean_work": 1.1}}, "agreement": "The methods agree on the sign. In r²SCAN, PBEsol and RPBE it raises the work of this parting, which isn't the easiest. They span 0.19 eV, or 40% of the largest."}, "with_the_guest_on_the_face_of_the_other_material": {"form": "added, 0.2 Å beyond the outermost plane of the face of Ti", "r²SCAN": {"guest_to_neighbours_A": {"Ti": [2.02, 2.02, 2.08, 2.18, 2.25]}, "largest_move_of_the_host_A": 0.66, "change_in_work_function_eV": 0.03, "segregation_energy_eV": -2.46}, "change_in_work_of_separation_eV_per_guest": {"r²SCAN": -0.32, "PBEsol": -0.35, "RPBE": -0.3}, "at_this_coverage": {"r²SCAN": {"J_m2": -0.05, "percent_of_the_clean_work": -1.0}}, "agreement": "The methods agree on the sign. In r²SCAN, PBEsol and RPBE it lowers the work of separation of the interface. They span 0.05 eV, or 14% of the largest."}, "notes_on_the_results": {"doubts": ["In r²SCAN, PBEsol and RPBE, on the faces, the cell without the guest is magnetic, and the guest can change its moments.", "The clean Ru parts more easily within itself, so this isn't where the joint would break, and its own atoms may also gain by staying on the other face."]}}, "structure": {"about": "The lowest form at the interface, relaxed in r²SCAN, in Å, from the guest outwards. The interface is normal to z.", "cell": [[10.817, 0.0, 0.0], [-5.408, 9.368, 0.0], [-5.408, 3.123, 21.861]], "atoms": "C 0.00 0.00 0.00; Ru -1.34 0.84 -1.29; Ru -0.06 -1.58 -1.29; Ru 1.40 0.74 -1.29; Ti 0.61 -1.82 1.01; Ti 1.27 1.44 1.01; Ti -1.88 0.39 1.01; Ti 0.00 0.00 3.28; Ru -2.78 -1.50 -1.20; Ru 0.09 3.16 -1.19; Ru 2.69 -1.66 -1.19; Ru 0.00 0.00 -3.43; Ti 3.33 -0.86 0.96; Ti -2.42 -2.45 0.97; Ti -0.92 3.33 0.96; Ru -4.00 0.84 -1.15; Ru 1.28 -3.88 -1.15; Ru 2.73 3.05 -1.15; Ru -1.41 -3.88 -1.18; Ru -2.65 3.17 -1.18; Ru 4.07 0.72 -1.18; Ru 1.36 2.32 -3.37; Ru 1.33 -2.34 -3.37; Ru -2.69 0.02 -3.37; Ru -1.39 -2.35 -3.38; Ru 2.73 -0.03 -3.38; Ru -1.34 2.38 -3.38; Ti 2.92 0.72 3.25; Ti -2.08 2.17 3.25; Ti -0.84 -2.89 3.25; Ti 2.13 -2.20 3.28; Ti -2.97 -0.75 3.27; Ti 0.83 2.95 3.28; Ti -3.81 2.62 0.94; Ti 2.59 -3.90 0.94; Ti 2.08 4.20 0.94; Ti -4.68 -0.29 0.94; Ru 1.37 0.78 -5.49; Ru -1.36 0.79 -5.49; Ru -0.01 -1.57 -5.49; Ru -0.02 -4.68 -3.34; Ru -4.04 2.36 -3.34; Ru 4.06 2.32 -3.34; Ru 5.40 -1.59 -1.19; Ru 4.05 -2.34 -3.35; Ru 4.08 -3.89 -1.19; Ti 1.24 1.23 5.51; Ti 0.43 -1.69 5.51; Ti -1.69 0.47 5.51; Ti -4.98 1.44 3.23; Ti 4.96 -1.44 3.28; Ti -3.73 -3.58 3.28; Ti -1.24 5.02 3.28; Ru 2.71 -1.57 -5.49; Ru 0.01 3.13 -5.49; Ru -2.72 -1.56 -5.49; Ti 5.41 -3.12 1.01; Ru 2.69 -4.67 -3.34; Ru -5.41 3.12 -1.23; Ru 5.43 0.00 -3.34; Ti 3.29 -0.93 5.54; Ti -0.85 3.32 5.54; Ti -2.45 -2.39 5.54; Ti -4.17 4.34 3.23; Ru 2.71 3.12 -5.45; Ru -4.06 0.79 -5.45; Ru 1.35 -3.91 -5.45; Ru 4.06 0.78 -5.46; Ru -1.36 -3.91 -5.46; Ru -2.71 3.13 -5.46; Ti -6.65 1.98 0.94; Ti -3.75 2.63 5.56; Ti 2.51 -3.86 5.56; Ti -4.60 -0.25 5.56; Ti 2.08 4.11 5.56; Ti -5.78 4.76 0.94; Ru 0.00 0.00 -7.63; Ti 0.00 0.00 7.78; Ru 5.41 -1.56 -5.46; Ru 4.06 -3.90 -5.46; Ru 6.74 -3.88 -1.19; Ru 6.76 -2.34 -3.35; Ru 5.41 -4.69 -3.35; Ru 1.34 2.35 -7.62; Ru 1.36 -2.34 -7.62; Ru -2.71 -0.01 -7.62; Ru 2.70 0.00 -7.63; Ru -1.36 2.34 -7.63; Ru -1.35 -2.34 -7.63; Ru -5.41 3.12 -5.47; Ti 5.41 -3.12 5.58; Ti 2.83 0.78 7.86; Ti -0.75 -2.84 7.86; Ti -2.09 2.07 7.86; Ti 2.07 -2.27 7.83; Ti 0.93 2.93 7.83; Ti -3.01 -0.66 7.83; Ti -7.09 3.59 3.23; Ti -6.67 1.92 5.56; Ru 4.04 2.34 -7.60; Ru 0.00 -4.68 -7.60; Ru -4.05 2.33 -7.60; Ru 4.06 -2.34 -7.62; Ti 4.82 -1.39 7.83; Ti -1.21 4.87 7.83; Ti -3.62 -3.48 7.83; Ru 5.40 0.00 -7.62; Ru 2.71 -4.68 -7.62; Ti -5.82 4.81 5.56; Ti -5.06 1.47 7.85; Ru 6.76 -3.90 -5.46; Ti -4.15 4.25 7.85; Ru 1.34 0.80 -9.74; Ru -1.37 0.77 -9.74; Ru 0.02 -1.56 -9.74; Ru 8.11 -4.70 -3.34; Ru 1.32 0.77 9.97; Ru 0.00 -1.53 9.97; Ru -1.33 0.76 9.97; Ru -0.03 3.12 -9.74; Ru 2.71 -1.54 -9.74; Ru -2.69 -1.58 -9.74; Ru 6.76 -2.34 -7.62; Ru 5.41 -4.68 -7.62; Ru 2.73 -1.50 9.98; Ru -0.08 3.11 9.98; Ru -2.66 -1.62 9.98; Ru 2.68 3.14 -9.71; Ru 1.37 -3.89 -9.71; Ru -4.06 0.76 -9.71; Ru 4.04 0.80 -9.71; Ru -2.72 3.10 -9.71; Ru -1.33 -3.90 -9.71; Ru -3.99 0.78 9.96; Ru -2.72 3.19 9.95; Ti -7.02 3.65 7.85; Ru 5.40 -1.56 -9.73; Ru 4.05 -3.91 -9.73; Ru -5.31 -1.59 10.04; Ru -5.41 3.12 -9.69; Ru -1.38 5.57 10.04; Ru -5.41 3.12 9.99; Ru -6.69 0.76 9.95; Ru 8.11 -4.68 -7.62; Ru -4.09 5.52 9.96; Ru 6.76 -3.90 -9.73; Ru -6.82 5.41 9.95; Ru -8.15 3.07 9.96; Ru -9.54 5.39 10.04"}, "notes_on_the_results": {"doubts": ["A form at the interface that relaxed about 1.5 eV lower isn't counted, since in it the guest had moved into a grain."]}, "run_times": ["relaxations with the learned potential PET-MAD, which propose the guest's sites, 3 runs (96 to 148 atoms): 144 to 313 s each on 16 vCPUs (AMD EPYC, Intel Xeon).", "r²SCAN relaxation, 17 runs (96 to 149 atoms): 79 to 1,479 s each on 8 vCPUs (AMD EPYC).", "r²SCAN single point, with a search for lower electronic states, in the DFT code, 3 runs (96 to 97 atoms): 659 to 992 s each on 8 vCPUs (AMD EPYC, Intel Xeon).", "PBEsol stresses of the perfect crystal, for its lattice, in the DFT code (2 atoms): 13 s on 16 vCPUs (AMD EPYC).", "PBEsol single point, with a search for lower electronic states, in the DFT code, 2 runs (96 to 97 atoms): 377 to 459 s each on 8 vCPUs (AMD EPYC).", "RPBE stresses of the perfect crystal, for its lattice, in the DFT code (2 atoms): 13 s on 16 vCPUs (AMD EPYC).", "RPBE single point, with a search for lower electronic states, in the DFT code, 2 runs (96 to 97 atoms): 478 to 1,149 s each on 8 vCPUs (AMD EPYC, Intel Xeon).", "r²SCAN single point, with a search for lower electronic states, in the DFT code (148 atoms): 1,626 s on 16 vCPUs (Intel Xeon).", "r²SCAN single point, with a search for lower electronic states, in the DFT code, 10 runs (148 to 149 atoms): 45 to 103 s each on one H200.", "PBEsol single point, with a search for lower electronic states, in the DFT code, 6 runs (148 to 149 atoms): 33 to 56 s each on one H200.", "RPBE single point, with a search for lower electronic states, in the DFT code, 6 runs (148 to 149 atoms): 29 to 62 s each on one H200.", "r²SCAN relaxation, 5 runs (148 to 149 atoms): 22 to 42 s each on one H200."]}